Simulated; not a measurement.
{"material": "amorphous Y₂Zr₂O₇ on GaN", "family": "amorphous insulators on GaN and silicon carbide", "design": {"channel": "GaN", "host": "Y", "guest": "Zr", "share": 0.5, "nitrogen": 0}, "what": "one cell of amorphous Y₂Zr₂O₇", "formula": "Y18Zr18O63", "method": "Quenched from the melt with the learned potential PET-MAD, which also gave the vibrations, and relaxed with its cell in r²SCAN (our DFT code). The gap with vibrations is from one snapshot, so its difference from the gap at rest is noisy. A gap is at Γ. It passes over one filled level for every 20 anions, and up to as many empty ones that are spread over fewer than ten atoms. The optical permittivity is from r²SCAN in VASP.", "check_against_measurements": {"summary": "Barriers for holes were compared with 18 photoemission values from three groups, mostly of simple oxides on GaN. A change of insulator within one group's values was 0.63 eV off, against 1.03 eV for predicting no change, but among the metal oxides alone it was hardly better than predicting no change. Barriers for electrons failed the same check (1.6 eV off, no better than no change), and oxynitrides, the interface's own dipole and the other properties are unchecked.", "properties": {"barrier for holes": {"bar": "missed, with an error in a change of 0.63 eV, where 0.5 was allowed and predicting no change gives 1.03", "least_change_taken_as_resolved": "0.65 eV"}}, "failed": {"barrier for electrons": "an error in a change of 1.63 eV, against a bar of 0.50 and 1.60 for predicting no change"}}, "known_limit": "Against 12 measured cases on GaN and SiC, ten of this method's conduction edges were within about 0.8 eV, as often high as low. MgO's was about 3 eV too low, and that of an oxide of Al and Ti 1.5 eV too high. So a change in the barrier for electrons between insulators was no better than predicting none.", "caveats": ["By our own rule, a cell is partly crystallised if its cations' strongest Bragg peak is over half a perfect crystal's. Glassy ones have 0.15 to 0.4 of it, and some lie between.", "The hybrid's gaps of these glasses can miss those of real films by about 2 eV either way. Silica's is 9.9 eV against a measured 8.9 (Afanas'ev and Stesmans, 2000), and MgO's barriers on GaN are 2.3 eV for holes and 0.1 for electrons, against a measured 1.2 and 2.8 (Supardan and colleagues, 2019)."], "quench_ps": 13.8, "partly_crystallised": false, "density_g_cm3": 5.039, "optical_permittivity_zz": 4.023, "gap_ev": {"r2scan": 4.3, "hse06": 5.329, "dielectric_dependent_pbe0": 6.072, "dielectric_dependent_pbe0_with_vibrations": 5.85}, "cations": {"Y": {"anions_around": 6.778, "median_bond_angstrom": 2.304}, "Zr": {"anions_around": 5.944, "median_bond_angstrom": 2.108}}, "largest_force_left_ev_angstrom": 0.054, "structure_from_learned_potential": {"lattice_angstrom": [[11.147, 0.0, 0.0], [0.0, 11.147, 0.0], [0.0, 0.0, 11.147]], "sites_fractional": [["O", 0.0992, 0.719, 0.774], ["Y", 0.0427, 0.2532, 0.8576], ["Y", 0.6152, 0.8237, 0.3795], ["O", 0.2805, 0.8983, 0.293], ["O", 0.7323, 0.051, 0.0031], ["O", 0.067, 0.6374, 0.9983], ["O", 0.4303, 0.444, 0.7134], ["Y", 0.7955, 0.983, 0.5774], ["O", 0.9028, 0.8687, 0.7277], ["O", 0.4294, 0.1443, 0.3003], ["Zr", 0.8257, 0.1847, 0.0984], ["O", 0.6859, 0.169, 0.5742], ["O", 0.5222, 0.9036, 0.2221], ["O", 0.9744, 0.5992, 0.4828], ["O", 0.1835, 0.1617, 0.9734], ["Y", 0.892, 0.7058, 0.3194], ["O", 0.875, 0.3436, 0.0383], ["O", 0.3303, 0.4898, 0.9696], ["Zr", 0.5396, 0.8879, 0.6934], ["O", 0.9467, 0.0965, 0.7457], ["O", 0.1882, 0.1939, 0.4812], ["Y", 0.3933, 0.5827, 0.578], ["O", 0.4536, 0.9737, 0.5346], ["O", 0.6817, 0.0146, 0.4046], ["Zr", 0.7827, 0.4259, 0.8908], ["O", 0.8311, 0.8391, 0.9573], ["O", 0.8222, 0.5295, 0.2386], ["O", 0.2124, 0.7043, 0.4921], ["Zr", 0.1375, 0.5446, 0.421], ["Zr", 0.689, 0.4826, 0.3882], ["Y", 0.1721, 0.7588, 0.1258], ["Zr", 0.947, 0.4559, 0.6327], ["O", 0.7414, 0.456, 0.7168], ["O", 0.1066, 0.3804, 0.0277], ["O", 0.1439, 0.9411, 0.5303], ["O", 0.6671, 0.836, 0.5745], ["O", 0.3701, 0.9136, 0.7746], ["Y", 0.1705, 0.5291, 0.8383], ["O", 0.1511, 0.1232, 0.2259], ["O", 0.9515, 0.1021, 0.9834], ["O", 0.5821, 0.5042, 0.2354], ["Zr", 0.2752, 0.3328, 0.0179], ["Y", 0.9897, 0.4927, 0.1251], ["O", 0.4486, 0.2422, 0.5595], ["Zr", 0.0993, 0.0251, 0.0642], ["Zr", 0.0787, 0.1111, 0.6122], ["Y", 0.3341, 0.0844, 0.8722], ["O", 0.0756, 0.3949, 0.3176], ["Zr", 0.5856, 0.1627, 0.9548], ["Zr", 0.2028, 0.2722, 0.3204], ["O", 0.2859, 0.4432, 0.4589], ["Y", 0.4679, 0.5971, 0.8904], ["O", 0.2124, 0.1295, 0.7254], ["O", 0.9659, 0.4371, 0.8207], ["Zr", 0.2461, 0.803, 0.8498], ["Zr", 0.3079, 0.8632, 0.462], ["O", 0.6305, 0.2944, 0.3663], ["O", 0.2701, 0.9569, 0.0513], ["O", 0.484, 0.1869, 0.8071], ["O", 0.6234, 0.4768, 0.9702], ["Zr", 0.5367, 0.1279, 0.4584], ["Y", 0.0371, 0.9965, 0.3509], ["O", 0.5545, 0.7143, 0.7398], ["Zr", 0.942, 0.7195, 0.88], ["O", 0.1272, 0.5018, 0.6261], ["Y", 0.6498, 0.8763, 0.0661], ["O", 0.5816, 0.5084, 0.5313], ["Zr", 0.8459, 0.9917, 0.8566], ["Y", 0.7043, 0.6417, 0.6306], ["O", 0.0259, 0.2887, 0.6424], ["Y", 0.5059, 0.318, 0.2126], ["Y", 0.0254, 0.7617, 0.5951], ["Y", 0.2789, 0.316, 0.634], ["O", 0.0882, 0.8779, 0.9406], ["O", 0.6525, 0.2385, 0.1126], ["O", 0.729, 0.7589, 0.2079], ["O", 0.4206, 0.2087, 0.0464], ["Y", 0.8092, 0.22, 0.4196], ["O", 0.22, 0.3407, 0.824], ["O", 0.9188, 0.8542, 0.4455], ["Zr", 0.6868, 0.5918, 0.1087], ["O", 0.3169, 0.6565, 0.7591], ["O", 0.0357, 0.8936, 0.186], ["O", 0.9378, 0.0929, 0.4912], ["O", 0.085, 0.6344, 0.2583], ["Y", 0.5869, 0.3188, 0.683], ["O", 0.581, 0.7057, 0.0166], ["O", 0.4485, 0.7461, 0.4702], ["O", 0.8293, 0.4028, 0.4866], ["O", 0.6767, 0.9818, 0.7685], ["O", 0.5001, 0.001, 0.0035], ["O", 0.8369, 0.5865, 0.9879], ["O", 0.7316, 0.6582, 0.4307], ["Zr", 0.3982, 0.0134, 0.17], ["O", 0.8902, 0.637, 0.7101], ["O", 0.715, 0.2575, 0.8597], ["O", 0.3133, 0.7264, 0.9888], ["O", 0.3102, 0.3561, 0.2016], ["O", 0.8931, 0.1403, 0.2529]]}, "structure_after_r2scan": {"lattice_angstrom": [[11.151, -0.05, 0.117], [-0.05, 11.444, 0.046], [0.117, 0.046, 10.978]], "sites_fractional": [["O", 0.0959, 0.7035, 0.7737], ["Y", 0.0346, 0.2474, 0.8953], ["Y", 0.6119, 0.8158, 0.377], ["O", 0.2849, 0.9398, 0.3518], ["O", 0.7256, 0.0551, 0.0032], ["O", 0.0718, 0.6117, 0.9993], ["O", 0.4162, 0.4304, 0.7052], ["Y", 0.7999, 0.9793, 0.5494], ["O", 0.9041, 0.8989, 0.7082], ["O", 0.4703, 0.1303, 0.2855], ["Zr", 0.8248, 0.1902, 0.1086], ["O", 0.702, 0.1613, 0.5634], ["O", 0.5092, 0.8744, 0.2186], ["O", 0.9777, 0.6077, 0.5005], ["O", 0.1945, 0.1238, 0.9661], ["Y", 0.896, 0.7116, 0.3122], ["O", 0.8816, 0.3314, 0.0168], ["O", 0.3135, 0.494, 0.9851], ["Zr", 0.5462, 0.8752, 0.6868], ["O", 0.962, 0.1158, 0.7644], ["O", 0.1676, 0.2117, 0.4551], ["Y", 0.4051, 0.5904, 0.5839], ["O", 0.4735, 0.9887, 0.5477], ["O", 0.6821, 0.9957, 0.3868], ["Zr", 0.7796, 0.426, 0.8868], ["O", 0.8375, 0.8429, 0.9509], ["O", 0.8199, 0.5348, 0.235], ["O", 0.2066, 0.7233, 0.5038], ["Zr", 0.1421, 0.5558, 0.4283], ["Zr", 0.6858, 0.4852, 0.3808], ["Y", 0.1726, 0.7393, 0.1173], ["Zr", 0.9422, 0.4576, 0.6281], ["O", 0.7487, 0.4576, 0.7108], ["O", 0.1039, 0.3292, 0.0903], ["O", 0.1386, 0.9494, 0.5653], ["O", 0.6777, 0.8305, 0.5737], ["O", 0.3516, 0.906, 0.7417], ["Y", 0.1713, 0.5157, 0.8228], ["O", 0.1171, 0.096, 0.2202], ["O", 0.948, 0.0892, 0.0042], ["O", 0.5777, 0.5063, 0.2284], ["Zr", 0.2789, 0.3316, 0.023], ["Y", 0.9876, 0.4795, 0.1384], ["O", 0.4606, 0.2479, 0.5359], ["Zr", 0.0977, 0.9994, 0.0658], ["Zr", 0.0665, 0.1291, 0.6051], ["Y", 0.3286, 0.09, 0.8237], ["O", 0.0644, 0.4168, 0.332], ["Zr", 0.5817, 0.1669, 0.9534], ["Zr", 0.1394, 0.2651, 0.2813], ["O", 0.3043, 0.4839, 0.4539], ["Y", 0.4632, 0.5997, 0.9017], ["O", 0.2203, 0.163, 0.6877], ["O", 0.97, 0.4295, 0.8155], ["Zr", 0.2448, 0.7892, 0.8374], ["Zr", 0.3099, 0.8816, 0.5147], ["O", 0.6503, 0.3021, 0.3649], ["O", 0.2566, 0.9217, 0.107], ["O", 0.4899, 0.1804, 0.7943], ["O", 0.6244, 0.4882, 0.9638], ["Zr", 0.5585, 0.125, 0.45], ["Y", 0.0738, 0.9659, 0.3625], ["O", 0.5521, 0.7024, 0.7376], ["Zr", 0.9438, 0.709, 0.8939], ["O", 0.1307, 0.4762, 0.6192], ["Y", 0.6438, 0.8794, 0.0605], ["O", 0.5823, 0.5105, 0.5335], ["Zr", 0.8432, 0.9931, 0.851], ["Y", 0.7094, 0.6398, 0.627], ["O", 0.9716, 0.288, 0.5961], ["Y", 0.5059, 0.3148, 0.2177], ["Y", 0.0186, 0.7715, 0.6031], ["Y", 0.2897, 0.3246, 0.586], ["O", 0.0972, 0.8516, 0.9455], ["O", 0.6577, 0.2466, 0.1095], ["O", 0.7308, 0.7613, 0.198], ["O", 0.441, 0.2572, 0.0299], ["Y", 0.8405, 0.2504, 0.4415], ["O", 0.2054, 0.3317, 0.8527], ["O", 0.9249, 0.8496, 0.4435], ["Zr", 0.6862, 0.5988, 0.1056], ["O", 0.3158, 0.6436, 0.7601], ["O", 0.0312, 0.8648, 0.1954], ["O", 0.9499, 0.0841, 0.4693], ["O", 0.0852, 0.6319, 0.2615], ["Y", 0.5825, 0.323, 0.6754], ["O", 0.5826, 0.7106, 0.0109], ["O", 0.4528, 0.7673, 0.508], ["O", 0.823, 0.4332, 0.4856], ["O", 0.67, 0.9687, 0.7772], ["O", 0.4828, 0.0164, 0.0155], ["O", 0.8401, 0.5808, 0.9912], ["O", 0.728, 0.6613, 0.4229], ["Zr", 0.3961, 0.9958, 0.1875], ["O", 0.8785, 0.6546, 0.7309], ["O", 0.7018, 0.2693, 0.8507], ["O", 0.3247, 0.7331, 0.9789], ["O", 0.3009, 0.315, 0.2187], ["O", 0.911, 0.2289, 0.2556]]}, "run_times": ["r²SCAN and HSE06 on the channel's crystal in our DFT code (4 atoms): 11 s on 16 vCPUs (Intel Xeon).", "melt, quench and vibrations of the glass with PET-MAD, 6 runs (99 atoms): 1,968 to 2,516 s each on 4 vCPUs (AMD EPYC).", "r²SCAN relaxation of the glass in our DFT code, 6 runs (99 atoms): 97 to 996 s each on 16 vCPUs (AMD EPYC, Intel Xeon).", "levels of the glass in our DFT code, once with HSE06 and twice with dielectric-dependent PBE0, 6 runs (99 atoms): 216 to 471 s each on 16 vCPUs (AMD EPYC, Intel Xeon).", "melt and quench of the insulator on the channel with PET-MAD, 10 runs (276 atoms): 703 to 1,451 s each on 16 vCPUs (AMD EPYC, Intel Xeon).", "r²SCAN relaxation of the stack in our DFT code, 10 runs (366 atoms): 342 to 934 s each on 16 vCPUs (AMD EPYC, Intel Xeon)."]}